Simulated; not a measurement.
{"formula": "Li3Al2", "space_group": "R-3m", "property": "Bader charges", "method": {"name": "r²SCAN, with Bader's analysis of the density", "program": "our DFT code", "known_error": "In our tests on over 100 crystals, our DFT code's and VASP's mean charges of an element differed by 0.01 e in the median, and by about 0.3 e at most, in perchlorates, where our DFT code's match a calculation with all the electrons."}, "notes": ["A Bader charge is not an oxidation state: in a salt it's usually smaller, and in an alloy it also counts how the atoms share the space.", "Our own script averages the atoms' charges, and gives any maximum of the density on a bond between two like atoms of a non-metal or metalloid to those atoms.", "Electrons between the atoms, as in an electride, count as an atom's unless the density has a maximum there."], "structure": {"cell": {"a": 4.45, "c": 14.153}, "sites": [["Li", "3a", 0, 0, 0], ["Li", "6c", 0, 0, 0.4032], ["Al", "6c", 0, 0, 0.1961]], "relaxed_in": "r²SCAN", "starting_structure": "a calculated one from the Materials Project"}, "values": {"mean_charges_e": {"Li": 0.84, "Al": -1.26}, "mean_basin_volumes_Å3": {"Li": 3.8, "Al": 34.7}}, "ground_state": {"method": "r²SCAN", "program": "our DFT code", "energy_above_hull_meV_per_atom": 0, "magnetic_order": "none"}, "run_times": {"this_property": ["Our DFT code, r²SCAN single point with Bader charges (5 atoms, 11×11×11 k-mesh): 4 s on 4 vCPUs (AMD EPYC)."]}}